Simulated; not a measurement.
{"formula": "C15H15AsMoO3Si", "space_group": "P-1", "property": "effective masses", "method": {"name": "r²SCAN+rVV10 without spin–orbit coupling or phonons, as the bare bands' conductivity masses, averaged over each edge's carriers at 300 K", "program": "The DFT code and BoltzTraP2 26.3.1"}, "notes": ["A carrier's mass is the harmonic mean over directions.", "The distance to the next band is the least at one k-point, among the states within 0.1 eV of the edge.", "A density-of-states mass gives the effective density of states at 300 K, and can lie under the conductivity mass where a band isn't parabolic.", "Values are capped at 50 mₑ. A heavier mass is only rough, and the interpolation's noise can make it far too light.", "Coordinates of k are in the reciprocal axes of the conventional cell.", "The remaining notes are on the crystal's structure and ground state.", "In a crystal of molecules, the gap in r²SCAN+rVV10 was typically 35 to 45% narrower than by G₀W₀ in our tests."], "values": {"electron_mass_mₑ": 12, "electron_masses_by_direction_mₑ": {"along a": 4.2, "at 14° from b": "over 50", "at 13° from the normal to the ab plane": "over 50"}, "electron_density_of_states_mass_mₑ": 8.5, "effective_density_of_conduction_states_at_300_K_per_cm3": 6.2e+20, "conduction_bottom_at": "zone-boundary point k = (0.5, 0, 0)", "distance_to_the_next_conduction_band_eV": 0.08, "hole_mass_mₑ": 25, "hole_masses_by_direction_mₑ": {"at 18° from the normal to the bc plane": 14, "at 9° from [111]": 31, "at 16° from [01−1]": "over 50"}, "hole_density_of_states_mass_mₑ": 11, "effective_density_of_valence_states_at_300_K_per_cm3": 9.7e+20, "valence_top_at": "zone-boundary point k = (0.5, 0, 0)", "distance_to_the_next_valence_band_eV": 0.0}, "structure": {"cell": {"a": 6.896, "b": 10.624, "c": 11.286, "alpha": 70.33, "beta": 87.66, "gamma": 83.22}, "sites": [["Mo", "2i", 0.0204, 0.1743, 0.2726], ["H", "2i", 0.0686, 0.4609, 0.7273], ["H", "2i", 0.0684, 0.6119, 0.1358], ["H", "2i", 0.0638, 0.6751, 0.2625], ["H", "2i", 0.1523, 0.3632, 0.5241], ["H", "2i", 0.1972, 0.2111, 0.9034], ["H", "2i", 0.2262, 0.9806, 0.8978], ["H", "2i", 0.2756, 0.5042, 0.5106], ["H", "2i", 0.3068, 0.7867, 0.0914], ["H", "2i", 0.3548, 0.8235, 0.2927], ["H", "2i", 0.3578, 0.1728, 0.4497], ["H", "2i", 0.365, 0.9634, 0.4132], ["H", "2i", 0.4107, 0.3477, 0.5263], ["H", "2i", 0.3592, 0.5364, 0.7274], ["H", "2i", 0.4652, 0.374, 0.7358], ["H", "2i", 0.4902, 0.4337, 0.8629], ["Si", "2i", 0.2848, 0.4632, 0.3089], ["C", "2i", 0.0666, 0.5833, 0.2384], ["C", "2i", 0.1135, 0.9897, 0.6733], ["C", "2i", 0.1256, 0.7699, 0.6002], ["C", "2i", 0.1942, 0.7388, 0.8453], ["C", "2i", 0.2315, 0.1264, 0.9887], ["C", "2i", 0.2478, -0.0023, 0.9854], ["C", "2i", 0.263, 0.1515, 0.1015], ["C", "2i", 0.2804, 0.4142, 0.4838], ["C", "2i", 0.2844, 0.3077, 0.2636], ["C", "2i", 0.2934, 0.8877, 0.0955], ["C", "2i", 0.3091, 0.0395, 0.2136], ["C", "2i", 0.3218, 0.9077, 0.2069], ["C", "2i", 0.3347, 0.0551, 0.3338], ["C", "2i", 0.3329, 0.1782, 0.3537], ["C", "2i", 0.4865, 0.4625, 0.7604], ["As", "2i", 0.2289, 0.3367, 0.0944], ["O", "2i", 0.1925, 0.0857, 0.6474], ["O", "2i", 0.2149, 0.7387, 0.5225], ["O", "2i", 0.3136, 0.6865, 0.921]], "relaxed_in": "r²SCAN+rVV10", "starting_structure": "a measured one from the Crystallography Open Database"}, "ground_state": {"method": "r²SCAN+rVV10", "program": "dft", "energy_above_hull_meV_per_atom": 317, "magnetic_order": "none"}, "notes_on_the_results": {"notes": ["Electrons, whose edge lies at the zone-boundary point k = (0.5, 0, 0): 4.18 mₑ along a, 74 at 14° from b and 150 at 13° from the normal to the ab plane, with a harmonic mean of 11.6. Their density-of-states mass, with all bands and valleys, is 8.49 mₑ. At the edge's own wavevector, the next band lies 0.17 eV higher. Among the states within 0.1 eV of the edge, that vertical distance falls to about 0.08 eV.", "Holes, whose edge lies at the zone-boundary point k = (0.5, 0, 0): 13.6 mₑ at 18° from the normal to the bc plane, 31.1 at 9° from [111] and 61 at 16° from [01−1], with a harmonic mean of 24.5. Their density-of-states mass, with all bands and valleys, is 11.4 mₑ. At the edge's own wavevector, the next band lies 0.07 eV lower. Among the states within 0.1 eV of the edge, that vertical distance falls to zero.", "The remaining notes are on the crystal's structure and ground state.", "Its volume ends 5% smaller than in the measured structure from which it began. The calculation leaves out thermal and zero-point expansion."], "on_the_method": {"known_error": "We have no test on crystals of molecules or on bands as narrow as its electrons' and holes', whose masses depend strongly on the functional, and whose real carriers often hop as small polarons."}}, "run_times": {"this_property": ["r²SCAN+rVV10 single point with band energies, 5 runs (72 atoms, 12 k-points): from 18 s (bands at 1 k-point) to 2.8 min (bands at 320 k-points) on 16 vCPUs (Intel Xeon), summing to 6.5 min.", "BoltzTraP2, band interpolation and Boltzmann transport (72 atoms, 8 bands, 217 irreducible k-points): 5 s on 4 vCPUs (Intel Xeon).", "Together these used 1.7 vCPU-hours."]}}